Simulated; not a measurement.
{"formula": "Ba4SnTe5", "space_group": "I4/mmm", "property": "spin–orbit splittings at the band edges", "method": {"name": "r²SCAN with spin–orbit coupling", "program": "dft", "known_error": "In our tests on 11 semiconductors with no atom heavier than tellurium, r²SCAN's split-off energies were typically 5% under the measured ones (in Carrier and Wei, arXiv:cond-mat/0403409), while its gaps are usually too narrow, and its spin splittings have had only one test against measurement (Sakano et al., arXiv:1205.3005)."}, "notes": ["The bands, and so the gap, were made self-consistent with spin–orbit coupling, with no atom moved.", "The crystal has an inversion, which with time reversal keeps every level twofold, so no band's spins are split.", "Coordinates of k are in the reciprocal axes of the conventional cell.", "The remaining notes are on the crystal's structure and ground state.", "Without spin–orbit coupling, a narrow gap in r²SCAN+rVV10 of a compound of Sb, Te, Hg or Tl can be too wide as well as too narrow.", "With spin–orbit coupling a gap in r²SCAN+rVV10 is usually too narrow, so it needn't be nearer the real one than the gap without."], "structure": {"cell": {"a": 4.884, "c": 34.498}, "sites": [["Ba", "4e", 0, 0, 0.1985], ["Ba", "4e", 0, 0, 0.4023], ["Sn", "2a", 0, 0, 0], ["Te", "2b", 0, 0, 0.5], ["Te", "4e", 0, 0, 0.0953], ["Te", "4e", 0, 0, 0.3003]], "relaxed_in": "r²SCAN+rVV10", "starting_structure": "a calculated one from the Alexandria database"}, "values": {"r²SCAN_gap_without_the_coupling_eV": 1.2, "r²SCAN_gap_with_the_coupling_eV": 1.05, "valence_top_at": "zone-boundary point k = (0.5, 0, 0.5)", "conduction_bottom_at": "zone-boundary point k = (0.5, 0, 0.5)", "valence_spin_splitting_meV": 0, "valence_spin_splitting_coefficient_α_eV_Å": 0, "conduction_spin_splitting_meV": 0, "conduction_spin_splitting_coefficient_α_eV_Å": 0}, "ground_state": {"method": "r²SCAN+rVV10", "program": "dft", "energy_above_hull_meV_per_atom": 48, "magnetic_order": "none"}, "notes_on_the_results": {"notes": ["Without the coupling, neither edge is a threefold level that lies clear of the other bands, so no split-off energy is given.", "The remaining notes are on the crystal's structure and ground state.", "Another structure of this formula, one from Alexandria in space group I4, lies 14 meV per atom below the crystal."]}, "run_times": {"this_property": ["r²SCAN single point, 2 runs (10 atoms): 6 s (25 k-points) and 15 s (128 k-points) on 4 vCPUs (AMD EPYC).", "r²SCAN single point with band energies, 6 runs (10 atoms, 25 k-points): from 8 s (bands at 7 k-points) to 17 s (bands at 30 k-points) on 4 vCPUs (AMD EPYC), summing to 74 s.", "r²SCAN+SOC single point with band energies (10 atoms, 25 k-points, with a search for the band edges over many further k-points): 16 s on 16 vCPUs (AMD EPYC).", "Together these used 11 vCPU-minutes."]}}